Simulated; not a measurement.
{"title": "The residual resistivity of RuSi (CsCl type) with vacancies on sites of Si, 11.8 for each 100 of all its sites, which is 24% of its Si sites", "composition, at.%": {"Si": 43.3, "Ru": 56.7}, "the perfect crystal": "RuSi (CsCl type), Pm-3m (221)", "series": ["The residual resistivity of RuSi (CsCl type) with vacancies on sites of Si", "The residual resistivity of RuSi (CsCl type) with defects, about 12 for each 100 of all the crystal's sites", "The residual resistivity of silicides with vacancies on sites of Si, about 12 for each 100 of all the crystal's sites"], "method": "The Kubo–Greenwood formula, summed by our own script on the levels and velocities of plane-wave PAW DFT in VASP 6.6.1, in r²SCAN, PBEsol and LDA, all on structures that PBEsol relaxed at 400 eV on 2×2×2 k-points. Each method has one self-consistent run on each cell, on 8 other inequivalent k-points, at 400 eV, with a Gaussian smearing of 0.1 eV and the PBE PAW datasets Si and Ru. The runs have no spin, and no moments were tried. A periodic cell conducts perfectly by itself, so each one's conductivity, as a mean over directions, was summed with an added scattering rate η of 0.1 to 0.5 eV (a Lorentzian's half width), and fitted to 1/(ρ + aη) + cη. The result is the cells' mean ρ, and the extrapolation is our own. The atoms are at rest, so it leaves out phonons, as well as grain boundaries, surfaces, spin–orbit coupling and localisation beyond the cell.", "structures found by": "Three supercells of different shapes each had 106 Si and 106 Ru sites. In each, 25 random Si atoms were taken out. Each cell was shaken and relaxed on the learned potential PET-MAD, and PBEsol then relaxed its atoms and its cell. The disorder is frozen in, and wasn't annealed. We didn't calculate whether the crystal would hold so much, or would hold it in this form, so a real film may instead have other defects, clusters or a second phase.", "our tests": "We compared about 680 of our results with about 3 defects for each 100 sites, in PBEsol, with the dilute limit by another method and program, which they needn't match exactly. In hosts with ample carriers, about 530 defects with no spin gave a median of 0.99 times that limit, with four fifths between 0.78 and 1.22 times, and all between 0.3 and 2.5. Another 70 weak scatterers, whose limit is under 5 µΩ·cm, gave 0.8 to 2.3 times, and 34 that were run with spin 0.2 to 1.9. In semimetals and other hosts with few carriers, 46 gave 0.1 to 3.3 times. That leaves out the cases that we call unresolved and ten whose guests lay in another place, and no larger amount was compared. The functionals share these errors, so their spread is no bound on them.", "lab check": "This method narrowly passed its lab check on crystals. r²SCAN (or PBEsol, for three with moments) was off by a factor of 1.32 on average, where our limit for passing is 1.35, against the measured residual resistivities of 21 crystals with 2 to 26% of vacancies or solutes. It gave 0.6 to 1.3 times the measured value, but 3.5 times for one nitride whose perfect crystal is unstable. It put in the right order all ten pairs that differ only in amount, and whose measured values differ by over 20%. None had interstitials or exchanged atoms, and none was of NiAl, TiN, Ru, Mo, Rh or Ir.", "results": {"r²SCAN": {"the residual resistivity, in µΩ·cm": 67.4, "the same from each cell alone, µΩ·cm": [75.1, 79.5, 47.7], "the same from η of 0.2 to 0.6 eV, µΩ·cm": 68.0, "the same for the perfect crystal, which should give zero, µΩ·cm": 2.0, "states at the Fermi level, per eV and atom": 0.64, "the perfect crystal's states there": 0.12}, "PBEsol": {"the residual resistivity, in µΩ·cm": 62.2, "the same from each cell alone, µΩ·cm": [68.3, 73.4, 44.9], "the same from η of 0.2 to 0.6 eV, µΩ·cm": 63.1, "the same for the perfect crystal, which should give zero, µΩ·cm": 1.7, "states at the Fermi level, per eV and atom": 0.69, "the perfect crystal's states there": 0.14}, "LDA": {"the residual resistivity, in µΩ·cm": 61.4, "the same from each cell alone, µΩ·cm": [67.5, 72.4, 44.3], "the same from η of 0.2 to 0.6 eV, µΩ·cm": 62.3, "the same for the perfect crystal, which should give zero, µΩ·cm": 1.7, "states at the Fermi level, per eV and atom": 0.69, "the perfect crystal's states there": 0.14}}, "the methods' range, as % of their mean": 9, "the resistivity over the number of defects for each 100 of all the sites, µΩ·cm": {"r²SCAN": 5.7, "PBEsol": 5.3, "LDA": 5.2}, "the relaxed cells, in PBEsol": {"density, g/cm³": 8.71, "the perfect crystal's density, g/cm³": 8.67, "swelling over the perfect crystal with as many sites, % by volume (unsure by 0.5 points or more)": -5.6, "the largest principal strain of any cell against the perfect crystal, at equal volumes, % (unsure by up to 2 points)": 0.6, "rms move of the atoms from their sites, Å": 0.15, "shortest and typical distance from an atom of the first element to the nearest of the second, Å": {"Si–Si": [2.62, 2.82], "Si–Ru": [2.33, 2.41], "Ru–Ru": [2.39, 2.81]}}, "the first cell": {"vectors, Å": [[0.008, -11.404, 5.672], [2.876, -5.772, -11.479], [14.272, 2.853, 2.86]], "atoms, Å": [["Si", 4.24, -9.97, -7.07], ["Si", 4.3, -15.77, -4.39], ["Si", 4.21, -12.81, -4.34], ["Si", 4.28, -10.06, -1.59], ["Si", 4.3, -10.04, 1.42], ["Si", 4.48, -10.18, 4.29], ["Si", 4.26, -7.23, -4.4], ["Si", 4.32, -7.1, -1.53], ["Si", 4.34, -7.16, 1.4], ["Si", 4.29, -7.11, 4.26], ["Si", 4.28, -4.19, -7.17], ["Si", 4.27, -4.21, 1.35], ["Si", 7.25, -10.02, -7.23], ["Si", 4.31, -12.95, 1.32], ["Si", 4.33, -1.46, 1.37], ["Si", 7.18, -15.75, -4.35], ["Si", 7.3, -12.84, -4.38], ["Si", 7.0, -12.9, -1.44], ["Si", 7.09, -10.03, -4.34], ["Si", 7.28, -10.12, -1.45], ["Si", 7.05, -10.17, 1.45], ["Si", 7.03, -7.21, -7.11], ["Si", 7.12, -7.16, -1.58], ["Si", 7.16, -7.16, 1.32], ["Si", 7.17, -7.1, 4.32], ["Si", 7.13, -4.32, -7.15], ["Si", 7.13, -4.23, -1.59], ["Si", 7.09, -4.15, 1.39], ["Si", 7.15, -1.38, -1.37], ["Si", 10.05, -7.3, -7.25], ["Si", 7.12, 1.42, 1.43], ["Si", 10.05, -12.8, -1.54], ["Si", 10.04, -10.06, -4.37], ["Si", 9.98, -10.07, 1.31], ["Si", 9.91, -10.0, 4.31], ["Si", 9.95, -7.17, -4.34], ["Si", 10.02, -7.27, -1.5], ["Si", 9.98, -7.15, 1.4], ["Si", 10.0, -7.11, 4.29], ["Si", 12.77, -12.77, -4.39], ["Si", 9.95, -4.3, -7.12], ["Si", 9.92, -4.23, -4.33], ["Si", 9.98, -4.2, -1.48], ["Si", 10.03, -4.27, 1.41], ["Si", 9.99, -4.18, 4.33], ["Si", 9.97, -1.43, -1.53], ["Si", 9.99, -1.42, 1.44], ["Si", 12.98, -7.22, -7.2], ["Si", 10.11, 1.4, 1.48], ["Si", 12.9, -12.84, -1.55], ["Si", 12.86, -10.06, -1.54], ["Si", 12.9, -10.03, 1.38], ["Si", 12.87, -10.05, 4.28], ["Si", 12.95, -7.31, -4.25], ["Si", 12.92, -7.22, -1.54], ["Si", 12.89, -7.16, 1.32], ["Si", 12.83, -7.11, 4.26], ["Si", 12.85, -7.11, 7.11], ["Si", 12.85, -4.3, -7.19], ["Si", 12.87, -4.32, -4.33], ["Si", 12.96, -4.29, -1.55], ["Si", 12.94, -4.17, 1.3], ["Si", 12.87, -4.22, 4.28], ["Si", 12.85, -1.4, -4.34], ["Si", 12.92, -1.43, -1.42], ["Si", 15.7, -4.34, -7.14], ["Si", 15.78, -12.81, -1.37], ["Si", 15.85, -10.08, 1.34], ["Si", 1.5, -13.01, 1.47], ["Si", 15.83, -7.1, -1.5], ["Si", 1.47, -10.01, -1.51], ["Si", 1.43, -10.03, 1.41], ["Si", 1.43, -9.97, 4.28], ["Si", 15.79, -4.28, -4.21], ["Si", 1.5, -7.07, -1.55], ["Si", 1.44, -7.08, 1.36], ["Si", 4.22, -12.86, -7.2], ["Si", 1.51, -4.35, -1.54], ["Si", 1.25, -4.22, 1.4], ["Si", 1.32, -1.4, -1.36], ["Si", 4.13, -7.29, -9.9], ["Ru", 0.01, -5.72, 2.81], ["Ru", 17.12, -2.93, -8.53], ["Ru", 2.9, -14.34, -5.79], ["Ru", 2.92, -14.29, -2.9], ["Ru", 2.73, -11.45, -5.8], ["Ru", 2.87, -11.42, -2.92], ["Ru", 2.81, -11.46, 0.01], ["Ru", 2.84, -11.4, 2.83], ["Ru", 2.67, -8.74, -8.57], ["Ru", 2.9, -8.55, -5.77], ["Ru", 2.85, -8.46, -2.9], ["Ru", 2.91, -8.59, -0.06], ["Ru", 2.85, -8.53, 2.82], ["Ru", 2.92, -5.79, -8.47], ["Ru", 2.54, -5.41, -5.36], ["Ru", 3.33, -5.42, -2.95], ["Ru", 2.91, -5.7, -0.02], ["Ru", 2.88, -5.67, 2.83], ["Ru", 2.87, -3.06, -5.63], ["Ru", 3.01, -2.78, -2.59], ["Ru", 2.68, -2.82, 0.07], ["Ru", 2.83, 0.0, -0.02], ["Ru", 5.75, -14.31, -5.79], ["Ru", 5.76, -14.32, -2.97], ["Ru", 5.72, -11.5, -5.82], ["Ru", 5.75, -11.48, -2.94], ["Ru", 5.67, -11.45, -0.07], ["Ru", 5.69, -11.69, 2.82], ["Ru", 5.68, -8.64, -8.6], ["Ru", 5.76, -8.64, -5.72], ["Ru", 5.71, -8.58, -2.89], ["Ru", 5.74, -8.61, -0.05], ["Ru", 5.71, -8.61, 2.82], ["Ru", 5.72, -8.57, 5.67], ["Ru", 5.77, -5.78, -8.69], ["Ru", 5.37, -5.86, -5.96], ["Ru", 6.13, -5.77, -3.52], ["Ru", 5.73, -5.71, -0.2], ["Ru", 5.74, -5.74, 2.72], ["Ru", 5.83, -3.09, -5.47], ["Ru", 5.23, -3.6, -3.02], ["Ru", 5.58, -2.88, -0.25], ["Ru", 5.68, -2.82, 2.81], ["Ru", 5.77, -0.07, 0.13], ["Ru", 8.58, -14.3, -2.9], ["Ru", 8.59, -11.41, -5.83], ["Ru", 8.62, -11.43, -2.91], ["Ru", 8.56, -11.63, 0.08], ["Ru", 8.57, -11.37, 2.86], ["Ru", 8.63, -8.57, -5.79], ["Ru", 8.51, -8.56, -2.98], ["Ru", 8.57, -8.6, -0.07], ["Ru", 8.55, -8.57, 2.79], ["Ru", 8.56, -8.55, 5.72], ["Ru", 8.58, -5.75, -8.44], ["Ru", 8.13, -5.74, -5.44], ["Ru", 8.68, -5.72, -2.81], ["Ru", 8.54, -5.69, -0.02], ["Ru", 8.61, -5.72, 2.81], ["Ru", 8.56, -2.84, -5.77], ["Ru", 8.45, -2.81, -2.99], ["Ru", 8.57, -2.86, -0.07], ["Ru", 8.59, -2.85, 2.82], ["Ru", 8.58, -0.02, 0.06], ["Ru", 11.45, -14.33, -2.93], ["Ru", 11.43, -11.39, -5.83], ["Ru", 11.44, -11.43, -2.95], ["Ru", 11.43, -11.41, -0.09], ["Ru", 11.44, -11.42, 2.8], ["Ru", 11.49, -8.56, -5.75], ["Ru", 11.45, -8.62, -2.89], ["Ru", 11.46, -8.56, -0.01], ["Ru", 11.4, -8.59, 2.85], ["Ru", 11.42, -8.52, 5.69], ["Ru", 11.46, -5.74, -8.56], ["Ru", 11.27, -5.73, -5.75], ["Ru", 11.48, -5.75, -2.93], ["Ru", 11.4, -5.7, -0.1], ["Ru", 11.5, -5.72, 2.75], ["Ru", 11.43, -5.66, 5.65], ["Ru", 11.45, -2.88, -5.75], ["Ru", 11.43, -2.89, -2.89], ["Ru", 11.46, -2.85, -0.05], ["Ru", 11.45, -2.89, 2.83], ["Ru", 11.41, -0.01, -0.03], ["Ru", 11.53, -0.02, 2.88], ["Ru", 14.3, -14.26, -2.94], ["Ru", 14.34, -11.4, -2.96], ["Ru", 14.29, -11.42, -0.06], ["Ru", 14.31, -11.4, 2.82], ["Ru", 14.53, -8.47, -5.69], ["Ru", 14.64, -8.95, -3.2], ["Ru", 14.3, -8.58, -0.12], ["Ru", 14.26, -8.55, 2.78], ["Ru", 14.28, -8.59, 5.66], ["Ru", 14.17, -5.71, -5.76], ["Ru", 14.33, -5.82, -2.93], ["Ru", 14.27, -5.73, -0.05], ["Ru", 14.33, -5.7, 2.81], ["Ru", 14.3, -5.74, 5.66], ["Ru", 14.3, -2.89, -5.78], ["Ru", 14.29, -2.87, -2.98], ["Ru", 14.54, -2.85, -0.24], ["Ru", 14.35, -2.86, 2.73], ["Ru", 14.3, -0.09, 0.07], ["Ru", 14.01, -0.05, 2.71]]}, "run_times": ["relaxations with the learned potential PET-MAD, and not DFT, 4 runs (187 to 212 atoms): 35 to 111 s each on 4 vCPUs (AMD EPYC).", "PBEsol relaxation, in VASP, 5 runs (187 to 212 atoms): 320 to 4,165 s each on 32 vCPUs (AMD EPYC, Intel Xeon).", "r²SCAN single point with optical matrix elements, in VASP, 6 runs (187 to 212 atoms): 1,211 to 3,010 s each on 32 vCPUs (AMD EPYC).", "PBEsol single point with optical matrix elements, in VASP, 6 runs (187 to 212 atoms): 935 to 1,841 s each on 32 vCPUs (AMD EPYC).", "LDA single point with optical matrix elements, in VASP, 6 runs (187 to 212 atoms): 882 to 2,168 s each on 32 vCPUs (AMD EPYC, Intel Xeon)."]}